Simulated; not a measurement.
{"formula": "Sc4NiPt2Ag", "space_group": "R-3m", "property": "plasma frequency and Fermi velocity", "method": {"name": "r²SCAN", "program": "The DFT code and BoltzTraP2 26.3.1", "known_error": "In our tests on 28 metals, its plasma frequencies missed the measured ones by 13% in the median and were mostly too high, most of all in the magnets Fe and FeSn, at 1.7 and 2.6 times the measured."}, "notes": ["BoltzTraP2 interpolated the bands from 1030 irreducible k-points. The sums over the Fermi surface are at 300 K, without spin–orbit coupling. The plasma frequency is Drude's, unscreened. All electrons are taken to have one mean free path λ, which isn't calculated. Correlations that make electrons heavier are left out."], "values": {"plasma_frequency_eV": 4.89, "rms_fermi_velocity_1e5_m_per_s": 5.13, "resistivity_times_mean_free_path_1e-16_ohm_m2": 11.3, "lowest_plasma_frequency_eV": 4.71, "highest_plasma_frequency_eV": 4.98, "resistivity_times_mean_free_path_along_best_axis_1e-16_ohm_m2": 10.8, "resistivity_times_mean_free_path_along_worst_axis_1e-16_ohm_m2": 12.2}, "structure": {"cell": {"a": 4.639, "c": 22.763}, "sites": [["Sc", "6c", 0, 0, 0.1202], ["Sc", "6c", 0, 0, 0.3712], ["Ni", "3a", 0, 0, 0], ["Pt", "6c", 0, 0, 0.2502], ["Ag", "3b", 0, 0, 0.5]], "relaxed_in": "r²SCAN", "starting_structure": "a calculated one from the Alexandria database"}, "ground_state": {"method": "r²SCAN", "program": "dft", "energy_above_hull_meV_per_atom": 8, "magnetic_order": "none"}, "notes_on_the_results": {"notes": ["The plasma frequency is 4.98 eV in the ab plane and 4.71 along c, with a root mean square of 4.89. On their own k-mesh, these sums have 0.61 states per eV and atom at the Fermi level.", "The resistivity times λ is 10.8 × 10⁻¹⁶ Ω m² in the ab plane and 12.2 along c, with a harmonic mean of 11.3."]}, "run_times": {"this_property": ["r²SCAN single point with band energies, 2 runs (8 atoms, 392 k-points): 16 s (bands at 58 k-points) and 23 s (bands at 144 k-points) on 4 vCPUs (AMD EPYC).", "r²SCAN single point with band energies, 5 runs (8 atoms, 392 k-points): from 12 s (bands at 396 k-points) to 22 s (bands at 1,030 k-points) on 16 vCPUs (AMD EPYC), summing to 80 s.", "BoltzTraP2, band interpolation and Boltzmann transport, 4 runs (8 atoms): from 4 s (5 bands, 58 irreducible k-points) to 10 s (6 bands, 1,030 irreducible k-points) on 4 vCPUs (AMD EPYC), summing to 25 s.", "Together these used 26 vCPU-minutes."]}}